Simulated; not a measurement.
{"material": "amorphous SiO₂/largely crystalline HfO₂ with an oxide layer of Sm, at 10.9×10¹⁴ cations/cm²", "family": "thinner and thicker dipole layers between amorphous silica and largely crystalline hafnia", "design": {"dopant": "Sm", "codopant": null, "share": 50, "cations": 12}, "added_cations_1e14_per_cm2": {"Sm": 10.88}, "method": "Learned potentials made this structure. NEP89 quenched the two films, and PET-MAD relaxed them, and then, with every mass set to 25 u, melted the middle of the stack at 5000 K, held it at 3200 K for 4.5 ps, cooled it to 1400 K in 9 ps and then to 100 K, and relaxed it. r²SCAN in our DFT code at 500 eV (PAW, Γ point, dipole correction) then relaxed it for up to 12 steps, towards 0.12 eV/Å. Atoms tagged 0 stayed where the potentials put them, and those tagged 2 moved as one body. The undoped stacks' and crystalline oxides' values were calculated beforehand in our DFT code, with the same PAW files. A threshold shift is the vacuum step of a blank, which is the same stack with a layer of HfO₂, less this stack's. The learned potential is poor for open 4f shells, so it melted Y in place of Sm, and only the DFT relaxation tells the two apart. There Sm is trivalent, with its 4f electrons held in the core, so their levels are left out of the gap. The blank's layer has as many cations as this one. What HSE06 adds to the blank is taken from a blank with eight. No cell was tested for whether bonds still join the silica to the hafnia.", "check_against_measurements": "At this dose the method failed its check. With La, Al and Y, mean shifts from the blank were 0.37 V off, where predicting no shift gives 0.29, though the three came out in the measured order. From the stack with no layer, which wasn't the check's zero, they were 0.20 V off. The measured values were interpolated or scaled from other doses, and the other elements and quantities are unchecked at this one. No measured shift was compared for Sm.", "limits": "There is no silicon channel, gate metal or fixed charge, and the layer was put at the interface by hand. The potentials have no explicit long-range electrostatics. PET-MAD's energies favour large dipoles more than r²SCAN's do, so it probably exaggerates differences between layers. The slab's free faces can set its gap. The melt's height is fixed by an assumed volume for each oxide, which the added thickness mostly repeats.", "note": "This is one small glass. Its step scatters from glass to glass by 0.6 to 1.2 V, depending on the layer, so only the mean of many is a prediction. A state's shares are as our DFT code divides it among the atoms, and another division would give other shares.", "caution": "Some of these results are doubtful; see the notes after them.", "zero_of_the_shifts": "The blank only adds HfO₂ to HfO₂, which should shift nothing, yet its vacuum step lies 0.41 ± 0.05 V from that of the stack with no layer, for an unknown cause. So the zero of these shifts is unsure by about that much, and those from the blank were mostly more negative than the measured ones.", "threshold_shift_of_all_cells_V": {"mean": -0.687, "standard_error": 0.083, "cells": 125, "mean_from_the_stack_with_no_layer": -0.275}, "r2SCAN": {"vacuum_step_hafnia_less_silica_eV": -1.374, "slab_gap_eV": 4.17, "highest_filled_state_shares": {"O": 0.95, "Si": 0.0, "Hf": 0.03, "Sm": 0.02}, "lowest_empty_state_shares": {"O": 0.47, "Si": 0.01, "Hf": 0.09, "Sm": 0.43}, "threshold_shift_V": -0.343, "largest_force_left_eV_per_angstrom": 0.209, "dopants": {"Sm": {"effective_coordination_number": 5.23, "oxygen_bond_angstrom": 2.335, "share_of_its_oxygens_on_Si": 0.6, "share_of_its_oxygens_on_Hf": 0.31}}, "Si_O_Si_bridges": 38, "oxygens_on_one_Si": 20, "O_O_bonds": 0}, "structure_from_the_learned_potentials": {"cell_angstrom": [10.5, 10.5, 31.0], "elements": "O O Si O O O O O O Si Si Si Si O O Si O Si O O O Si Si O O Si O O Si O O O O Si O Si Si O O Si O O O O O O O O Si O O O Si O O O O Si Si Si Si O Si Si O O O O O Si O O Hf O O Hf O Hf Hf O O O Hf Hf O O Hf O Hf O Hf O O O Hf O Hf O O O O O Hf O O O O O O O O O O O O O O O O Hf O O Hf Hf O O O Hf O O Hf Hf O O O Hf O O Hf Hf O Hf Hf Hf O O O Sm Sm Sm Sm Sm Sm O O O O Sm O Sm O O O O O O Sm Sm Sm O O Sm O O", "tags": "110010010100100011101110111010101001111001101001011001010110000100111010212121212121211122222212111112212222111211112111111211222211222212212122111111111111111111111111111111", "positions_angstrom": [[1.918, 5.553, 12.464], [4.576, 8.618, 10.119], [0.344, 5.976, 6.381], [9.718, 9.804, 5.57], [4.323, 2.148, 10.186], [4.152, 6.838, 8.068], [7.251, 0.693, 5.454], [8.052, 7.414, 10.976], [0.529, 8.757, 7.688], [8.257, 9.06, 10.825], [0.458, 9.596, 9.06], [3.5, 6.407, 6.641], [5.431, 4.852, 14.855], [6.832, 5.11, 6.931], [0.654, 3.058, 8.112], [5.507, 4.121, 6.799], [7.153, 9.96, 9.957], [9.83, 6.762, 14.968], [7.944, 5.551, 9.31], [6.113, 8.684, 8.073], [1.625, 2.37, 10.483], [5.349, 3.38, 9.9], [8.598, 5.905, 10.742], [4.323, 5.068, 6.184], [0.78, 9.974, 12.488], [1.984, 9.526, 11.55], [6.84, 2.769, 10.302], [5.189, 3.599, 8.307], [0.437, 2.127, 9.418], [5.562, 2.706, 5.927], [5.269, 10.084, 12.687], [8.28, 10.356, 7.657], [8.174, 4.555, 11.634], [6.818, 10.139, 8.34], [4.544, 0.043, 5.537], [3.044, 1.864, 11.112], [7.643, 1.334, 16.549], [5.458, 7.591, 12.39], [9.617, 9.318, 9.97], [5.759, 1.071, 6.091], [3.595, 9.379, 7.688], [6.381, 3.728, 14.163], [4.95, 4.658, 10.769], [9.48, 6.137, 7.31], [2.991, 0.263, 11.242], [8.721, 3.647, 7.661], [3.735, 7.748, 5.679], [1.596, 9.016, 10.054], [0.486, 8.895, 6.054], [9.523, 2.476, 10.18], [9.966, 6.581, 13.343], [1.92, 6.02, 6.858], [4.563, 8.34, 8.492], [10.217, 5.805, 10.937], [1.916, 9.595, 5.609], [3.077, 8.444, 12.162], [0.292, 7.362, 5.484], [4.664, 8.881, 11.771], [8.238, 2.954, 11.109], [8.717, 0.44, 6.185], [3.476, 9.358, 6.059], [0.119, 4.393, 5.902], [10.071, 3.192, 6.896], [0.32, 5.499, 12.447], [9.642, 1.796, 6.184], [0.574, 0.648, 8.684], [6.007, 6.384, 14.871], [3.316, 2.49, 12.567], [8.363, 2.097, 12.494], [8.234, 5.179, 7.798], [8.204, 9.517, 12.389], [5.866, 0.78, 7.687], [6.59, 5.896, 24.02], [3.124, 8.337, 21.567], [4.842, 7.009, 23.729], [6.616, 6.863, 20.167], [6.589, 4.522, 25.492], [4.864, 4.179, 21.314], [1.343, 3.232, 25.12], [6.651, 8.349, 21.624], [3.092, 4.523, 25.491], [6.519, 0.397, 21.8], [8.342, 8.482, 25.116], [2.986, 1.583, 20.068], [1.344, 9.737, 23.533], [1.175, 0.307, 19.878], [8.351, 4.297, 21.534], [3.182, 3.083, 21.596], [3.09, 5.896, 24.017], [3.091, 9.772, 25.492], [10.092, 0.649, 24.016], [10.091, 4.525, 25.492], [3.092, 2.082, 25.546], [6.592, 7.332, 25.545], [1.328, 9.453, 21.389], [1.343, 4.486, 23.536], [10.135, 6.902, 20.132], [9.95, 3.102, 21.576], [8.303, 0.604, 19.933], [4.727, 2.782, 19.594], [1.596, 3.904, 16.333], [8.34, 4.487, 23.537], [8.342, 3.232, 25.119], [4.95, 8.034, 19.771], [10.092, 2.084, 25.544], [3.091, 7.331, 25.542], [4.842, 1.76, 23.729], [10.092, 7.335, 25.544], [6.453, 1.535, 17.735], [8.353, 8.204, 19.708], [1.373, 5.521, 19.787], [8.34, 9.736, 23.532], [9.674, 2.883, 18.583], [10.057, 0.384, 21.9], [1.333, 8.02, 19.852], [10.036, 8.382, 21.602], [8.341, 7.011, 23.728], [3.098, 5.607, 21.794], [6.6, 5.588, 21.887], [6.382, 1.433, 19.904], [3.035, 0.354, 21.817], [6.777, 3.091, 21.068], [10.142, 1.665, 20.185], [6.591, 0.646, 24.019], [8.732, 0.205, 17.0], [3.203, 6.784, 17.982], [10.091, 9.775, 25.485], [1.343, 8.482, 25.116], [4.841, 9.734, 23.535], [1.343, 1.763, 23.729], [8.344, 9.569, 21.384], [1.412, 4.256, 21.396], [4.842, 4.484, 23.534], [6.592, 2.082, 25.545], [6.592, 9.773, 25.491], [4.842, 8.48, 25.118], [1.365, 2.811, 20.002], [8.341, 1.763, 23.728], [3.091, 0.646, 24.02], [3.149, 6.894, 20.063], [1.341, 7.012, 23.727], [4.852, 9.427, 21.399], [10.091, 5.897, 24.02], [4.842, 3.231, 25.118], [0.773, 6.97, 15.616], [2.653, 1.649, 17.991], [9.093, 5.391, 15.584], [5.345, 1.674, 13.676], [2.164, 3.546, 14.146], [6.756, 8.405, 14.117], [3.981, 5.964, 12.107], [1.378, 5.873, 17.33], [8.224, 8.521, 17.339], [3.929, 2.142, 15.159], [4.005, 4.916, 14.055], [6.32, 8.661, 16.281], [8.258, 2.872, 16.391], [0.598, 2.115, 16.99], [8.799, 8.031, 15.19], [8.478, 4.784, 17.73], [10.492, 1.861, 14.837], [9.879, 6.527, 18.084], [0.072, 4.059, 13.177], [10.144, 5.646, 21.846], [7.082, 0.963, 15.03], [4.916, 5.548, 19.895], [9.622, 0.396, 13.414], [5.182, 6.91, 17.005], [8.706, 3.53, 14.312], [8.36, 5.454, 19.938], [6.977, 6.56, 18.076], [4.412, 2.596, 17.191], [5.147, 4.611, 16.466], [4.765, 0.247, 19.858]]}, "structure_after_r2SCAN": {"cell_angstrom": [10.5, 10.5, 31.0], "elements": "O O Si O O O O O O Si Si Si Si O O Si O Si O O O Si Si O O Si O O Si O O O O Si O Si Si O O Si O O O O O O O O Si O O O Si O O O O Si Si Si Si O Si Si O O O O O Si O O Hf O O Hf O Hf Hf O O O Hf Hf O O Hf O Hf O Hf O O O Hf O Hf O O O O O Hf O O O O O O O O O O O O O O O O Hf O O Hf Hf O O O Hf O O Hf Hf O O O Hf O O Hf Hf O Hf Hf Hf O O O Sm Sm Sm Sm Sm Sm O O O O Sm O Sm O O O O O O Sm Sm Sm O O Sm O O", "tags": "110010010100100011101110111010101001111001101001011001010110000100111010212121212121211122222212111112212222111211112111111211222211222212212122111111111111111111111111111111", "positions_angstrom": [[2.029, 5.964, 11.913], [4.489, 8.684, 10.07], [0.344, 5.976, 6.381], [9.718, 9.804, 5.57], [4.556, 1.941, 10.129], [4.152, 6.838, 8.068], [7.251, 0.693, 5.454], [8.056, 7.419, 10.964], [0.529, 8.757, 7.688], [8.267, 9.066, 10.777], [0.458, 9.596, 9.06], [3.5, 6.407, 6.641], [5.537, 4.935, 14.782], [6.832, 5.11, 6.931], [0.654, 3.058, 8.112], [5.507, 4.121, 6.799], [7.143, 9.964, 9.948], [9.917, 6.955, 14.645], [7.857, 5.58, 9.277], [6.113, 8.684, 8.073], [1.828, 2.463, 10.289], [5.519, 3.236, 9.827], [8.605, 5.923, 10.654], [4.323, 5.068, 6.184], [0.76, 9.918, 12.591], [1.965, 9.576, 11.613], [7.049, 2.67, 10.037], [5.189, 3.599, 8.307], [0.536, 2.121, 9.395], [5.562, 2.706, 5.927], [5.327, 10.099, 12.523], [8.28, 10.356, 7.657], [8.277, 4.519, 11.535], [6.818, 10.139, 8.34], [4.544, 0.043, 5.537], [3.178, 1.908, 10.982], [7.717, 1.367, 16.237], [5.477, 7.608, 12.219], [9.602, 9.285, 9.905], [5.759, 1.071, 6.091], [3.595, 9.379, 7.688], [6.486, 3.934, 13.936], [5.25, 4.435, 10.827], [9.48, 6.137, 7.31], [2.907, 0.378, 11.355], [8.721, 3.647, 7.661], [3.735, 7.748, 5.679], [1.588, 9.094, 10.102], [0.486, 8.895, 6.054], [9.688, 2.445, 10.243], [10.05, 6.677, 13.039], [1.92, 6.02, 6.858], [4.563, 8.34, 8.492], [10.223, 5.837, 10.662], [1.916, 9.595, 5.609], [3.099, 8.564, 12.227], [0.292, 7.362, 5.484], [4.631, 8.886, 11.69], [8.322, 2.902, 11.001], [8.717, 0.44, 6.185], [3.476, 9.358, 6.059], [0.119, 4.393, 5.902], [10.071, 3.192, 6.896], [0.501, 5.674, 12.11], [9.642, 1.796, 6.184], [0.574, 0.648, 8.684], [5.943, 6.516, 14.682], [3.516, 2.743, 12.311], [8.226, 2.098, 12.408], [8.234, 5.179, 7.798], [8.237, 9.566, 12.313], [5.866, 0.78, 7.687], [6.436, 5.748, 23.656], [2.977, 8.219, 21.236], [4.687, 6.861, 23.365], [6.468, 6.767, 19.891], [6.435, 4.374, 25.128], [4.721, 4.045, 20.965], [1.189, 3.084, 24.756], [6.467, 8.228, 21.332], [2.938, 4.375, 25.127], [6.392, 0.276, 21.434], [8.187, 8.334, 24.752], [2.851, 1.44, 19.712], [1.19, 9.589, 23.17], [0.986, 0.205, 19.529], [8.238, 4.156, 21.153], [2.988, 2.956, 21.197], [2.936, 5.748, 23.654], [2.936, 9.624, 25.128], [9.937, 0.501, 23.652], [9.937, 4.377, 25.129], [2.937, 1.934, 25.183], [6.437, 7.184, 25.181], [1.177, 9.332, 21.035], [1.188, 4.338, 23.172], [9.98, 6.8, 19.846], [9.87, 2.961, 21.325], [8.177, 0.382, 19.54], [4.614, 2.657, 19.298], [1.839, 3.735, 16.308], [8.185, 4.339, 23.174], [8.187, 3.084, 24.756], [4.793, 7.935, 19.424], [9.937, 1.936, 25.18], [2.936, 7.183, 25.179], [4.687, 1.612, 23.366], [9.937, 7.187, 25.18], [6.524, 1.538, 17.403], [8.23, 8.089, 19.509], [1.204, 5.423, 19.469], [8.185, 9.588, 23.168], [9.235, 2.879, 18.524], [9.882, 0.253, 21.556], [1.182, 7.922, 19.523], [9.92, 8.253, 21.322], [8.187, 6.863, 23.365], [2.948, 5.457, 21.449], [6.46, 5.422, 21.545], [6.291, 1.318, 19.543], [2.896, 0.221, 21.443], [6.67, 2.952, 20.719], [9.943, 1.554, 19.909], [6.437, 0.498, 23.656], [8.976, 0.351, 16.602], [3.04, 6.72, 17.723], [9.936, 9.627, 25.122], [1.188, 8.334, 24.752], [4.687, 9.586, 23.171], [1.188, 1.615, 23.365], [8.192, 9.437, 21.073], [1.248, 4.103, 21.02], [4.688, 4.336, 23.17], [6.438, 1.934, 25.182], [6.438, 9.625, 25.127], [4.688, 8.332, 24.755], [1.177, 2.69, 19.513], [8.187, 1.615, 23.365], [2.937, 0.498, 23.656], [2.99, 6.774, 19.768], [1.187, 6.864, 23.364], [4.698, 9.325, 21.034], [9.936, 5.749, 23.656], [4.688, 3.083, 24.754], [0.856, 7.163, 15.298], [2.623, 1.398, 17.683], [9.179, 5.605, 15.309], [5.596, 1.79, 13.263], [2.161, 3.193, 14.061], [6.716, 8.619, 13.9], [4.151, 5.788, 12.12], [1.218, 5.829, 16.999], [8.284, 8.574, 17.185], [4.101, 1.986, 14.859], [3.986, 4.867, 14.23], [6.365, 8.851, 16.152], [8.352, 2.872, 16.001], [0.538, 2.009, 16.947], [8.952, 8.287, 14.873], [8.127, 4.798, 17.363], [10.748, 1.942, 14.647], [9.696, 6.584, 17.794], [0.37, 4.239, 12.892], [9.986, 5.496, 21.497], [7.207, 0.835, 14.759], [4.776, 5.434, 19.571], [9.597, 0.106, 13.801], [5.04, 7.151, 16.79], [8.879, 3.725, 13.937], [8.189, 5.409, 19.626], [6.854, 6.689, 17.845], [4.288, 2.676, 16.892], [5.592, 4.635, 16.404], [4.662, 0.139, 19.482]]}, "notes_on_the_results": {"known_limit": "Where our DFT code holds a lanthanide's 4f shell in the core, it uses pslibrary's PAW files with an added f projector. That projector was set by agreement with VASP, so a repeat in VASP isn't wholly independent. "}, "run_times": ["melt and quench of 2 cells with the learned potential PET-MAD, 64 runs (174 atoms): 2,109 to 6,602 s each on 4 vCPUs (AMD EPYC, Intel Xeon).", "r²SCAN relaxation in our DFT code, 126 runs (174 atoms): 210 to 1,578 s each on 16 vCPUs (AMD EPYC, Intel Xeon).", "HSE06 single point in our DFT code, 4 runs (174 atoms): 785 to 1,140 s each on 16 vCPUs (AMD EPYC, Intel Xeon)."]}